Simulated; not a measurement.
{"material": "amorphous In₄₈Ga₂₈Zn₂₄ oxide", "nominal_atomic_percent": {"Ga": 11.76, "In": 20.17, "O": 57.98, "Zn": 10.08}, "how_its_cells_were_made": "The learned potential PET-MAD-S 1.6 cooled 6 melts of about 100 atoms (starting temperature 3100 to 3500 K) at 69 to 230 K/ps, with its pressure corrected to DFT's, to 45% of their starting temperature, and then to 300 K in a few ps. VASP, in r²SCAN+rVV10 without spin, then relaxed each glass's atoms and volume at 0 K. Springs kept the hot anions from pairing. So fast a quench leaves more disorder than a real glass has, and the composition may really crystallise or unmix.", "cell": "Number 5 of 6. One cell's values scatter about the glass's.", "atoms_in_the_cell": {"Ga": 12, "In": 20, "O": 58, "Zn": 10}, "structure": {"method": "A learned potential's quench, last relaxed in r²SCAN+rVV10 by our DFT code.", "cubic_cell_side_angstrom": 10.839, "positions_angstrom": {"Ga": [[1.85, 5.45, 9.94], [7.31, 7.55, 7.88], [1.22, 3.88, 7.26], [8.43, 1.37, 4.66], [8.97, 0.7, 1.53], [8.29, 9.35, 4.06], [2.89, 7.36, 7.69], [6.28, 1.84, 2.16], [5.39, 4.46, 2.96], [3.31, 1.61, 6.56], [6.95, 2.54, 9.88], [10.14, 3.66, 9.54]], "In": [[10.68, 5.82, 1.51], [3.44, 1.41, 3.27], [8.41, 3.49, 7.02], [4.66, 10.04, 8.32], [5.22, 6.45, 5.19], [0.08, 0.77, 6.17], [8.86, 8.37, 1.03], [5.44, 9.26, 2.5], [4.99, 4.84, 8.16], [3.35, 10.46, 0.54], [8.21, 0.16, 7.49], [4.92, 7.48, 10.52], [3.17, 6.83, 2.41], [4.18, 4.13, 0.35], [10.76, 0.06, 9.86], [1.03, 2.46, 1.32], [2.85, 9.25, 4.95], [10.71, 3.77, 4.05], [8.62, 6.19, 4.81], [0.58, 9.56, 2.71]], "O": [[6.94, 1.04, 8.83], [0.03, 8.03, 1.28], [8.25, 3.82, 9.46], [6.28, 6.55, 9.12], [8.88, 10.2, 10.7], [8.52, 6.23, 0.94], [7.0, 7.31, 6.04], [6.63, 5.53, 3.81], [1.97, 0.04, 9.92], [3.83, 8.48, 1.22], [3.78, 5.67, 9.81], [6.7, 8.34, 1.08], [9.53, 1.79, 7.49], [2.16, 3.83, 8.86], [2.99, 2.37, 0.56], [5.17, 10.06, 10.33], [5.89, 3.51, 1.44], [7.92, 1.48, 2.94], [9.21, 9.95, 2.58], [3.98, 3.28, 6.22], [0.17, 2.18, 10.06], [10.39, 3.69, 1.95], [10.54, 5.86, 3.61], [6.53, 4.43, 6.8], [1.77, 7.89, 3.57], [5.26, 2.67, 3.73], [8.83, 7.09, 8.76], [7.4, 1.48, 0.57], [3.43, 0.49, 5.12], [1.43, 6.54, 8.51], [4.97, 0.48, 2.03], [10.32, 4.37, 7.79], [1.97, 2.88, 3.36], [6.56, 9.97, 4.11], [0.74, 10.01, 4.94], [8.83, 10.44, 5.46], [1.52, 2.07, 6.84], [1.26, 4.71, 5.61], [2.08, 5.52, 1.06], [10.36, 10.16, 7.85], [5.03, 5.96, 1.46], [3.91, 5.28, 3.82], [10.81, 5.17, 10.33], [6.84, 9.38, 7.76], [3.85, 1.08, 8.18], [4.49, 8.02, 3.93], [10.05, 7.14, 6.1], [7.26, 1.78, 5.99], [2.39, 10.61, 2.42], [4.03, 6.13, 6.85], [5.37, 3.4, 9.6], [8.91, 4.19, 5.14], [8.26, 7.67, 3.41], [3.67, 8.32, 9.02], [4.34, 9.13, 6.48], [10.2, 1.8, 4.52], [10.8, 0.63, 1.33], [1.84, 7.97, 6.32]], "Zn": [[6.97, 10.58, 10.34], [5.8, 2.97, 5.63], [2.86, 4.01, 4.77], [0.89, 6.68, 4.97], [6.08, 9.22, 5.78], [0.05, 8.82, 6.52], [8.01, 5.77, 9.98], [2.49, 1.93, 9.41], [10.43, 6.43, 7.94], [6.96, 6.54, 2.1]]}}, "density": {"method": "The volume that VASP's r²SCAN+rVV10 gave after the learned potential's quench.", "known_error": "It was 4% from the measured density (root mean square) in 45 oxide glasses and dense films.", "g_per_cm3": 6.15}, "thermal_conductivity": {"method": "Calculated by the harmonic theory of Allen and Feldman, in r²SCAN+rVV10 without spin, by our plane-wave PAW DFT code. That relaxed the cell's atoms again at its volume, to 0.003 eV/Å, and found its force constants by perturbation theory, at 500 eV and Γ. They were interpolated to 4×4×4 wavevectors, with the long-ranged forces of the Born charges. A mode's diffusivity sums its couplings to the others by the heat flux, and we gave that sum's delta function a Gaussian's standard deviation of 1 meV, which is four spacings of the lower half of the modes. The modes have Bose–Einstein statistics, and the structure is frozen at every temperature. Anharmonicity, the long free paths of sound waves, any electrons' heat and a film's interfaces are left out.", "known_error": "It usually reads low, and it failed its check on films. For about 55 bulk oxide glasses at room temperature, it gave a median 0.8 of the measured value, and 0.65 to 1.1 for eight in ten. About a quarter of those were measured as diffusivities, which we multiplied by our own heat capacities. For 19 oxide and nitride films the median was 0.8 too, but that range was 0.5 to 1.6, and it predicted the changes between one laboratory's films no better than assuming none. In–Zn and In–Ga–Zn oxides read 0.45 to 0.75, and no oxide of Hf or Zr could be checked. Other temperatures are nearly unchecked, and the cold values can be much lower still, as Si₃N₄'s was at 100 K.", "at_300_k_w_per_m_k": 0.788, "along_x_y_and_z_at_300_k_w_per_m_k": [0.793, 0.771, 0.8], "by_temperature_w_per_m_k": {"100 K": 0.454, "150 K": 0.59, "200 K": 0.682, "250 K": 0.745, "300 K": 0.788, "400 K": 0.84, "500 K": 0.869, "600 K": 0.885}}, "dielectric_response": {"method": "Perturbation theory in r²SCAN+rVV10 by our DFT code, on a shifted 2×2×2 mesh, with the ions' part from the harmonic modes at Γ. One soft mode can dominate that part in a cell.", "known_error": "These weren't themselves checked against measurements. In 356 oxide cells both constants were a median 2% above those of a method in VASP, whose static constant erred by about 25% against measured oxides. That one was 1.6 to 1.8 times too high for five of nine films with much La or Zr, and only 0.4 to 0.6 of the four highest measured constants, those of Nb₂O₅, SrTa₂O₆, LaLuO₃ and a bismuth borate.", "electronic_dielectric_constant": 4.21, "static_dielectric_constant": 14.3, "mean_born_charges_e": {"Ga": 2.89, "In": 3.24, "O": -2.08, "Zn": 2.12}}, "notes_on_the_results": {"remarks": ["1 of the 6 melts showed Bragg peaks at first, and ended amorphous only when cooled again, faster."]}, "run_times": ["r²SCAN+rVV10 relaxation, perturbation theory with a field and Allen–Feldman sums in our DFT code (100 atoms): 698 s on 16 vCPUs (AMD EPYC)."]}